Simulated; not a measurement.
{"formula": "Al2AsS4", "space_group": "P4/nnc", "property": "relaxed structure and formation energy", "method": {"name": "r²SCAN", "program": "dft", "known_error": "On compounds other than oxides and halides in our tests, it missed measured formation enthalpies by 0.06 eV per atom and volumes by 1.6% on average. Its competing phases and elements may have used any of our builds. Put on one zero, their energies agreed within 0.13 meV per atom in nine of ten, but about one magnetic run in fifty ended in another state."}, "notes": ["A learned potential took the relaxation's first steps, and DFT finished it. No distortion of lower symmetry was looked for, except any that an order of spins or orbitals brings, so the crystal may be unstable against one.", "The hull is built from a list of measured and predicted phases of these elements, in the same method. Most of those were relaxed by a learned potential and then loosely by DFT, which in a few left the potential's cell as it was.", "A label such as Al1 counts that element's sites, in the structure's order.", "The formation energy is relative to fcc Al, black As (not its usual form) and orthorhombic S₈.", "Our list of phases has no other structure of this formula, so none was compared.", "The gap in r²SCAN is typically 20 to 30% too narrow, by our tests."], "structure": {"origin_choice": 2, "cell": {"a": 7.236, "c": 11.973}, "sites": [["Al", "4c", 0.25, 0.75, 0.75], ["Al", "4d", 0.25, 0.75, 0], ["As", "4e", 0.25, 0.25, 0.1377], ["S", "16k", 0.0756, 0.5923, 0.6261]], "relaxed_in": "r²SCAN", "before_relaxation": {"source": "a guess, made by putting other elements into another crystal's structure, and relaxing or resizing it with learned potentials", "space_group": "P4/nnc", "origin_choice": 2, "cell": {"a": 7.265, "c": 11.941}, "sites": [["Al", "4c", 0.25, 0.75, 0.75], ["Al", "4d", 0.25, 0.75, 0], ["As", "4e", 0.25, 0.25, 0.1376], ["S", "16k", 0.0748, 0.5938, 0.6262]]}}, "values": {"formation_energy_eV_per_atom": -0.876, "energy_above_hull_meV_per_atom": 61, "cohesive_energy_eV_per_atom": 4.0, "band_gap_eV": 2.53, "gap_is_direct": false, "least_direct_gap_eV": 2.54, "density_g_per_cm3": 2.72, "volume_Å3_per_atom": 22.39, "magnetic_order": "none", "dimensions_of_bonding": 3, "is_polar": false, "nearest_neighbours_Å": {"Al–S": 2.26, "As–S": 2.62}, "neighbours": {"Al1": "4 S at 2.26 Å [AlS₄ tetrahedron, angles 98 to 119°]", "Al2": "4 S at 2.27 Å [AlS₄ tetrahedron, angles 97 to 116°]", "As": "4 S at 2.62 Å and 1 As at 2.69 Å", "S": "2 Al at 2.26 and 2.27 Å (83° apart) and 1 As at 2.62 Å"}, "shortest_distances_of_other_pairs_Å": {"Al–Al": 2.99}, "lowest_mixture_of_other_formulas": [{"formula": "Al2S3", "space_group": "I4_1/amd", "share_of_atoms": 0.714, "formation_energy_eV_per_atom": -1.244, "structure_is_from": "the Materials Project"}, {"formula": "As4S4", "space_group": "P2_1/c", "share_of_atoms": 0.286, "formation_energy_eV_per_atom": -0.169, "structure_is_from": "the Materials Project"}], "energy_above_that_mixture_meV_per_atom": 61}, "notes_on_the_results": {"notes": ["Through its 4 S, each Al shares edges with 2 Al, and corners with 4 As. Through its 4 S, As shares corners with 8 Al.", "The relaxed crystal is itself among the listed phases, one built by analogy with a form of BiAl₂S₄.", "No moments survive from a start with parallel spins.", "The band gap is indirect, from a point near k = (0.17, 0, 0) to a point near k = (0.16, 0.16, 0.05). At their nearest, the two edges' k-points lie 0.14 Å⁻¹ apart. The least direct gap lies at a point near k = (0.12, 0.12, 0.03). Here k is in the reciprocal axes of the conventional cell."]}, "run_times": {"relaxation_and_ground_state": ["The learned potential PET-MAD, first guess at the structure, which DFT may not use (28 atoms): 12 s on 4 vCPUs (AMD EPYC).", "r²SCAN single point, 2 runs (28 atoms): 27 s (64 k-points) and 30 s (16 k-points, spin-polarised) on 4 vCPUs (AMD EPYC).", "r²SCAN relaxation (28 atoms, 16 k-points, 5 steps): 24 s on 16 vCPUs (Intel Xeon).", "r²SCAN single point with band energies, 3 runs (28 atoms, 16 k-points): from 11 s (bands at 25 k-points) to 16 s (bands at 30 k-points) on 16 vCPUs (AMD EPYC), summing to 42 s.", "Together these used 22 vCPU-minutes."]}}